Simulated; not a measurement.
{"title": "Re dissolved in MoSi₂", "series": ["Guests in MoSi₂, between the sites", "Guests in MoSi₂, on the Mo site", "Guests in MoSi₂, on the Si site", "Re in silicides, between the sites", "Re in silicides, on a metal's site", "Re in silicides, on a non-metal's site"], "method": "Plane-wave PAW DFT in our DFT code, in a neutral periodic cell of the ideal crystal, of fixed size, at 0 K, with no zero-point energy or spin–orbit coupling. The learned potential PET-OMat-S 1.0 proposed starting structures, and gives none of the values. r²SCAN relaxed them with quicker settings: a 2×2×2 k-mesh, a smearing of 0.2 eV, coarser grids, larger cores for a host's late metals, and plane waves that fade out around 390 eV. r²SCAN's energies are single points at those structures, on a 5×5×5 mesh (interpolated from a coarser one) with that cutoff at 450 eV and a search for lower electronic and magnetic states, and are extrapolated from a smearing of 0.1 eV to none. PBEsol, RPBE and optB86b-vdW gave single points on the coarse mesh, with spin only where r²SCAN has moments and with those structures stretched to each one's own lattice, and take r²SCAN's correction for the mesh.", "definitions": "A solution energy is that of putting one guest atom in the crystal, and is positive where that costs energy. The guest comes from hexagonal close-packed Re. A removed host atom goes to a reservoir at either of two limits. Each is where the host meets that pure element (body-centred cubic Mo; diamond-cubic Si) or, if that comes first, where the other element's vacancies cost nothing. Each method has its own limits, which are named as in r²SCAN. These are outer bounds, which ignore antisites, the host's other compounds and any that the guest would form. A relaxation volume is by how much the defect would swell the crystal at a fixed shape (which the bulk modulus also assumes), from the cell's pressure. The strain energy is roughly what that swelling would take off the solution energy, and hasn't been taken off. A route's highest saddle includes the making of any vacancy, and so is its activation energy in equilibrium, along its easiest direction. Routes and sites that aren't listed aren't compared, and may be lower.", "known_errors": "These solution energies haven't been checked against measurements. Interstitials' barriers in compounds haven't been checked against measurements. In compounds, activation energies were on average 51% off the measured ones, and 9 of 10 were too high. That misses our mark for the values. In tests, a final mesh 1.6 times as dense moved 9 solution energies by 0.03 eV on average (0.9% of their size, and 0.06 eV at most). Cells of twice the size moved 15 solution energies by 0.05 eV on average (1.4% of their size, and 0.19 eV at most). VASP in our DFT code's place moved 9 solution energies by 0.01 eV on average (0.3% of their size, and 0.03 eV at most).", "doubts": ["Some of these results are doubtful; see the notes after them."], "host": {"name": "MoSi₂", "structure": "tetragonal MoSi₂ type", "space_group": "I4/mmm (139)", "r²SCAN lattice constants, Å": [3.202, 3.202, 7.819], "r²SCAN bulk modulus, GPa": 219, "supercell": "192 sites, at least 15.01 Å from their images", "formation energy, eV per atom": {"r²SCAN": -0.47, "PBEsol": -0.6, "RPBE": -0.46, "optB86b-vdW": -0.46}, "r²SCAN mean Bader charges, e": {"Mo": 0.15, "Si": -0.08}, "r²SCAN chemical potentials, in eV from the pure elements'": {"Mo-rich": {"Mo": 0.0, "Si": -0.71}, "Si-rich": {"Mo": -1.41, "Si": 0.0}}}, "sites": {"on the Mo site": {"solution energy, eV": {"against pure Mo": {"r²SCAN": 0.28, "PBEsol": 0.36, "RPBE": 0.35, "optB86b-vdW": 0.36}, "Mo-rich": {"r²SCAN": 0.28, "PBEsol": 0.36, "RPBE": 0.35, "optB86b-vdW": 0.36}, "Si-rich": {"r²SCAN": -1.14, "PBEsol": -1.45, "RPBE": -1.03, "optB86b-vdW": -1.01}}, "agreement": "r²SCAN, PBEsol, RPBE and optB86b-vdW put its value against pure Mo from 0.28 to 0.36 eV, a spread of 29% of r²SCAN's value.", "in r²SCAN": {"guest's nearest atoms' distances, Å": {"Si": [2.61, 2.61, 2.61, 2.61, 2.61, 2.61, 2.61, 2.61, 2.63, 2.63], "Mo": [3.18, 3.18, 3.18, 3.18]}, "guest's Bader charge, e": -0.67, "guest's Bader volume, Å³": 17.4, "guest's moment, μB": 0.0, "relaxation volume, Å³": -1.7, "those distances in the perfect crystal, Å": {"Si": [2.6, 2.6, 2.6, 2.6, 2.6, 2.6, 2.6, 2.6, 2.62, 2.62], "Mo": [3.2, 3.2, 3.2, 3.2]}, "guest's distance from the site, Å": 0.0, "largest move of a host atom, Å": 0.02, "strain energy of the fixed cell, eV": 0.0, "atoms around the guest (x y z from it, Å)": "Si 1.61 -1.61 1.29; Si -1.61 -1.61 1.29; Si 1.61 -1.61 -1.29; Si 1.61 1.61 1.29; Si -1.61 1.61 -1.29; Si 1.61 1.61 -1.29; Si -1.61 1.61 1.29; Si -1.61 -1.61 -1.29; Si 0.00 0.00 2.63; Si 0.00 0.00 -2.63; Mo 0.00 -3.18 0.00; Mo -3.18 0.00 0.00; Mo 3.18 0.00 0.00; Mo 0.00 3.18 0.00"}}, "on the Si site": {"solution energy, eV": {"against pure Si": {"r²SCAN": 4.08, "PBEsol": 4.28, "RPBE": 3.87, "optB86b-vdW": 3.97}, "Mo-rich": {"r²SCAN": 3.37, "PBEsol": 3.37, "RPBE": 3.18, "optB86b-vdW": 3.28}, "Si-rich": {"r²SCAN": 4.08, "PBEsol": 4.28, "RPBE": 3.87, "optB86b-vdW": 3.97}}, "agreement": "r²SCAN, PBEsol, RPBE and optB86b-vdW put its value against pure Si from 3.87 to 4.28 eV, a spread of 10% of r²SCAN's value.", "in r²SCAN": {"guest's nearest atoms' distances, Å": {"Mo": [2.53, 2.65, 2.65, 2.65, 2.65], "Si": [2.64, 2.64, 2.64, 2.64, 2.66, 3.21, 3.21, 3.21, 3.21]}, "guest's Bader charge, e": -0.2, "guest's Bader volume, Å³": 15.8, "guest's moment, μB": 0.9, "relaxation volume, Å³": 6.5, "those distances in the perfect crystal, Å": {"Si": [2.58, 2.63, 2.63, 2.63, 2.63, 3.2, 3.2, 3.2, 3.2], "Mo": [2.6, 2.6, 2.6, 2.6, 2.62]}, "guest's distance from the site, Å": 0.08, "largest move of a host atom, Å": 0.05, "strain energy of the fixed cell, eV": 0.01, "atoms around the guest (x y z from it, Å)": "Mo 0.00 0.00 2.53; Si 1.64 1.64 1.27; Si 1.64 -1.64 1.27; Si -1.64 1.64 1.27; Si -1.64 -1.64 1.27; Mo 1.61 -1.61 -1.37; Mo 1.61 1.61 -1.37; Mo -1.61 1.61 -1.37; Mo -1.61 -1.61 -1.37; Si 0.00 0.00 -2.66; Si 0.00 -3.21 -0.07; Si 3.21 0.00 -0.07; Si -3.21 0.00 -0.07; Si 0.00 3.21 -0.07"}}, "added, as an interstitial": {"solution energy, eV": {"r²SCAN": 7.54, "PBEsol": 7.61, "RPBE": 7.14, "optB86b-vdW": 7.19}, "agreement": "r²SCAN, PBEsol, RPBE and optB86b-vdW put it from 7.14 to 7.61 eV, a spread of 6% of r²SCAN's value.", "in r²SCAN": {"form": "The guest is on a site of Mo, 0.34 Å from its centre. Empty or shared site: Si (2.9 Å from the guest). An atom of Mo (2.5 Å from the guest) lies off the sites, 2.36 Å from an atom of Si. An atom of Si (4.1 Å from the guest) lies off the sites, 2.19 Å from an atom of Si.", "guest's nearest atoms' distances, Å": {"Si": [2.42, 2.46, 2.5, 2.51, 2.57, 2.66, 2.71, 2.86, 2.9], "Mo": [2.5, 2.97, 3.14]}, "guest's moment, μB": 0.0, "relaxation volume, Å³": 26.4, "atoms around the guest (x y z from it, Å)": "Si 1.38 -1.59 -1.20; Si 1.35 1.68 -1.18; Si -0.25 0.05 -2.48; Mo -1.89 0.70 1.48; Si 1.38 -1.55 1.41; Si 1.38 1.64 1.41; Si -1.90 -1.47 -1.14; Si -1.90 1.60 -1.08; Si -0.08 0.07 2.86; Si -1.92 -1.68 1.39; Mo 2.96 0.07 0.14; Mo -0.28 -3.12 0.13; Mo -0.27 3.26 0.18", "strain energy of the fixed cell, eV": 0.19}}}, "compared": {"Mo-rich": {"lowest of these sites": {"r²SCAN": "Mo site", "PBEsol": "Mo site", "RPBE": "Mo site", "optB86b-vdW": "Mo site"}, "each route's highest saddle over the guest on its lowest site, eV": {"as an interstitial": {"r²SCAN": 8.73, "PBEsol": 8.62, "RPBE": 8.06, "optB86b-vdW": 8.11}, "by Mo vacancies": {"r²SCAN": 10.36, "PBEsol": 10.11, "RPBE": 9.42, "optB86b-vdW": 9.54}}, "lowest of these routes": {"r²SCAN": "as an interstitial", "PBEsol": "as an interstitial", "RPBE": "as an interstitial", "optB86b-vdW": "as an interstitial"}}, "Si-rich": {"lowest of these sites": {"r²SCAN": "Mo site", "PBEsol": "Mo site", "RPBE": "Mo site", "optB86b-vdW": "Mo site"}, "each route's highest saddle over the guest on its lowest site, eV": {"as an interstitial": {"r²SCAN": 10.14, "PBEsol": 10.42, "RPBE": 9.44, "optB86b-vdW": 9.49}, "by Mo vacancies": {"r²SCAN": 8.95, "PBEsol": 8.3, "RPBE": 8.04, "optB86b-vdW": 8.16}}, "lowest of these routes": {"r²SCAN": "by Mo vacancies", "PBEsol": "by Mo vacancies", "RPBE": "by Mo vacancies", "optB86b-vdW": "by Mo vacancies"}}}, "notes_on_the_results": {"doubts": ["The route as an interstitial has doubts, which its own record lists.", "The route by Mo vacancies has doubts, which its own record lists."]}, "run_times": ["r²SCAN relaxation of the perfect supercell, in our DFT code (192 atoms): 129 s on 16 vCPUs (AMD EPYC).", "r²SCAN single points at the full cutoff, on the fine mesh with a search for lower electronic states, and on the coarse mesh, in our DFT code (192 atoms): 718 s on 32 vCPUs (AMD EPYC).", "single points in PBEsol, RPBE, optB86b-vdW, in our DFT code (192 atoms): 216 s on 8 vCPUs (AMD EPYC).", "relaxations of a reference crystal or molecule in each functional, in our DFT code, 8 runs (1 to 8 atoms): 5 to 59 s each on 8 vCPUs (AMD EPYC).", "a search for single sites' forms with the learned potential PET-OMat-S 1.0, which only proposes structures, 2 runs (192 atoms): 74 to 126 s each on 4 vCPUs (AMD EPYC, Intel Xeon).", "r²SCAN relaxations of one site, in our DFT code, 2 runs (192 atoms): 505 to 821 s each on 8 vCPUs (Intel Xeon).", "r²SCAN single points at the full cutoff, on the fine mesh with a search for lower electronic states, and on the coarse mesh, in our DFT code, 8 runs (192 to 193 atoms): 48 to 78 s each on one H100.", "single points in PBEsol, RPBE, optB86b-vdW, in our DFT code, 3 runs (192 to 193 atoms): 13 to 56 s each on one H100.", "a search for forms and paths with the learned potential PET-OMat-S 1.0, which only proposes structures, 2 runs (193 atoms): 1,271 to 1,611 s each on 8 vCPUs (AMD EPYC).", "a stretch of the search for the lowest path, which is many r²SCAN relaxations and elastic bands, in our DFT code (193 atoms): 1,489 s on one H100."]}